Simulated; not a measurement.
{"formula": "Rb2KBiF6", "space_group": "Fm-3m", "property": "surface energy and band edges", "of": {"face": "(1 0 0)", "terminations": ["KBiF4, with F at 2.25 Å beneath it as cut", "F, with 2 Rb at 0.13 Å beneath it as cut"]}, "method": {"name": "r²SCAN on a slab, with HSE06 for the band edges that are marked so", "program": "dft", "known_error": "In our tests on ten faces, ionisation energies were on average 0.4 eV off in HSE06 and 0.8 in r²SCAN, and up to 1.1 and 1.7 too low (MgO), and seven faces' affinities 0.3 and 0.4 eV off on average, and up to 0.9 and 1.2; the surface energy is untested."}, "notes": ["The cut breaks 17.8 Rb–F (3.36 Å), 2.2 Bi–F (2.25 Å) and 2.2 K–F (2.50 Å) bonds per nm², for the two new faces together.", "The slab's two sides differ, so its energy and stress are their means, and any pair of numbers is in the order of the terminations.", "The slab is bare and stoichiometric. A learned potential (PET-OMat) chose its cut and starting positions, from which r²SCAN relaxed it, with its middle held. A reconstruction may have been missed.", "The remaining notes are on the crystal's structure and ground state.", "A real form can lie above another if it is made at high pressure or temperature. DFT can also misrank two forms, as r²SCAN puts rutile above anatase, and hcp Co above bcc.", "Without spin–orbit coupling, the gap in r²SCAN of a compound of Pb, Bi or Po can be far wider than the real one, as it is in PbTe and Bi₂Te₃.", "With spin–orbit coupling a gap in r²SCAN is usually too narrow, so it needn't be nearer the real one than the gap without."], "caution": "Some of these results are doubtful; see the notes after them.", "values": {"mean_surface_energy_J_per_m2": null, "ionisation_energy_eV": [4.38, 5.95], "electron_affinity_eV": [-0.91, 0.67], "ionisation_energy_hse06_eV": [4.97, 6.65], "electron_affinity_hse06_eV": [-1.16, 0.52], "mean_tensile_surface_stress_averaged_over_directions_N_per_m": 0.6, "outer_atoms_move_out_from_slab_middle_A": [{"K": -0.07, "Bi": -0.1, "F": -0.51}, {"F": 0.0}]}, "structure": {"cell": {"a": 9.486}, "sites": [["Rb", "8c", 0.25, 0.25, 0.25], ["K", "4a", 0, 0, 0], ["Bi", "4b", 0.5, 0.5, 0.5], ["F", "24e", 0.2633, 0, 0]], "relaxed_in": "r²SCAN", "starting_structure": "a measured one from the Crystallography Open Database", "slab": {"atoms": 50, "thickness_A": 23.7, "surface_cell": {"a": 6.71, "b": 6.71, "gamma": 90.0}}}, "ground_state": {"method": "r²SCAN", "program": "dft", "energy_above_hull_meV_per_atom": 50, "magnetic_order": "none"}, "notes_on_the_results": {"notes": ["Relaxed in a learned potential, the crystal would itself distort in this face's cell. That may have lowered the surface energy by up to 0.20 J/m², so it isn't given as a value. The slab's free planes may have distorted too, so its other values are less sure.", "The slab's lowest empty level lies 1.2 eV below the crystal's conduction band. It isn't counted as a state of the face, since it is bound by under 0.7 eV, if at all, and so probably spreads into the vacuum.", "The values leave out spin–orbit coupling, which takes the crystal's gap from 5.28 to 4.53 eV, and can move both band edges.", "Another cut of this face, which the learned potential puts about as low or lower, wasn't calculated to the end or failed a check.", "The remaining notes are on the crystal's structure and ground state.", "Another structure of this formula, one from Alexandria in space group P2_1/c, lies 43 meV per atom below the crystal."]}, "run_times": {"this_property": ["The learned potential PET-OMat, first guess at the structure, which DFT may not use (10 atoms): 9 s on 4 vCPUs (AMD EPYC).", "The learned potential PET-OMat, screening and relaxations of candidate slabs, 3 runs (at most 128 atoms): from 3.1 min (1 face) to 11 min (7 faces) on 16 vCPUs (AMD EPYC), summing to 18 min.", "r²SCAN single point, 10 runs: from 6 s (10 atoms, 54 k-points) to 72 s (50 atoms, 9 k-points, cell with vacuum) on 4 vCPUs (Intel Xeon), summing to 5.7 min.", "r²SCAN single point, 4 runs (cell with vacuum): from 13 s (50 atoms, 9 k-points) to 31 s (60 atoms, 9 k-points) on 16 vCPUs (Intel Xeon), summing to 91 s.", "r²SCAN relaxation in a fixed cell, 7 runs (cell with vacuum): from 16 s (30 atoms, 9 k-points, 6 steps) to 83 s (50 atoms, 9 k-points, 5 steps) on 16 vCPUs (Intel Xeon), summing to 4.5 min.", "r²SCAN single point with band energies, 3 runs (9 k-points, cell with vacuum): from 26 s (50 atoms, bands at 10 k-points) to 72 s (60 atoms, bands at 14 k-points) on 16 vCPUs (Intel Xeon), summing to 2.4 min.", "r²SCAN single point with band energies (10 atoms, 3×3×3 k-mesh, bands at 1 k-point): 8 s on 4 vCPUs (Intel Xeon).", "HSE06 single point with band energies (10 atoms, 3×3×3 k-mesh, bands at 2 k-points): 11 s on 16 vCPUs (Intel Xeon).", "HSE06 single point, 3 runs (4 k-points, cell with vacuum): from 24 s (30 atoms) to 63 s (40 atoms) on 16 vCPUs (Intel Xeon), summing to 1.9 min.", "Together these used 8.1 vCPU-hours.", "These runs were for 4 cuts of its faces together."]}}